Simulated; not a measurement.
{"step": "MoCp2(NH)* + H* → MoCp(NH)* + CpH*", "abbreviations": {"CpH": "cyclopentadiene, C5H6", "Cp": "cyclopentadienyl, C5H5"}, "face": "β-Mo₂N(001)", "about": "Part of a network of reactions for the thermal atomic layer deposition of Mo2N on itself. The slab was cut from the crystal at rev-vdW-DF2's lattice (a = 4.244, c = 7.987 Å), and is 10.3 Å thick, with its lowest 67% of atoms held and Mo and N outermost. In rev-vdW-DF2 it had the lowest surface energy of 12 endings with the film's own formula, of 8 low-index faces that aren't polar, each in its smallest cell. In rev-vdW-DF2's tests of this slab with Cl, CO and an adatom, a finer k-mesh than the energies' moved an energy of adsorption by up to 0.03 eV (1.3%), a wider cell (where the site was the same) by 0.01 eV (0.4%), and more held layers by 0.01 eV (0.6%), where the percentages are of those energies' mean size. In rev-vdW-DF2 3.5% of the bulk crystal's phonon modes are imaginary, down to 125i cm⁻¹, so it may distort, though this slab didn't. By that functional's static energies this ending would take up more N wherever the film is stable, so a lone fragment here binds to a face that would probably be partly covered. Vibrations are taken on a rigid slab, so by the reduced mass the stretch of a bond to one of its N, other than H's, can be a quarter or more too low. The film is taken to be this form of the crystal, though it may grow in another, or be amorphous.", "method": "Plane-wave PAW DFT in our DFT code. rev-vdW-DF2 made the structures and vibrations, from starts that learned potentials proposed, and r²SCAN+rVV10, optB88-vdW and RPBE are single points on those structures. optB88-vdW is close kin to rev-vdW-DF2, so their agreement shows little, and RPBE has no dispersion, so it binds large fragments too weakly. A star marks what is adsorbed. Each fragment is alone in its cell on a clean face, where a film that grows is crowded and rough. Energies are electronic, with no zero-point energy unless they say so. The slab is Mo108N54, with its lowest 108 atoms held, in a cell of 1.62 nm² by 27.5 Å, with a dipole correction. Its k-mesh is 2×2 shifted for structures and 2×2 shifted for energies, which are extrapolated from a Gaussian smearing of 0.2 eV. Each energy had a search for lower electronic states. rev-vdW-DF2's also tested for a magnet, and the other methods have spin only where it found one. Wavenumbers are with the slab held still, so by the reduced mass the stretch of a bond to one of its atoms is too low, by up to about half where that atom is much the lighter. Reactants and products are each at their lowest found, and apart, from runs that aren't among those timed here. Atoms count as bonded within 1.22 times the sum of their covalent radii plus 0.1 Å, and hollows of different stacking aren't told apart.", "search": "The learned potential PET-MAD began 32 scans, and refined the lowest, which it also tried at 24 other places. Another learned potential climbed from 32 copies of the lowest tops. DFT tried 2 of the lowest paths, and a lower one may exist. Moves between sites and conformers are taken to be faster than the step. One calculator jumped between all these structures, which is the likely cause of any warning on its trajectory's energy.", "known_errors": ["Against 15 barriers of small molecules on Ru, Rh, Ir and NiAl, derived from measurements (three are those of functionals that match molecular beams, one of them RPBE), the mean absolute error was 0.41 eV (46% of the mean size) in rev-vdW-DF2, 0.50 (55%) in r²SCAN+rVV10, 0.35 (39%) in optB88-vdW and 0.16 (18%) in RPBE. On average rev-vdW-DF2 put the 7 from the gas 0.56 eV (77%) too low, the 5 splittings on the surface 0.29 eV (31%) too low and the 3 recombinations 0.28 eV (22%) too high. In rev-vdW-DF2, 29 differences between them of over 0.2 eV (0.87 on average) were 58% off, and 86% had the right sign. So rev-vdW-DF2 missed our pass mark (0.2 eV and 25%, with differences under 50% off and 85% right in sign). RPBE met it. Trends between faces are barely tested. No measured case had a halogen, a precursor or a large ligand, or was on Mo or a silicide.", "In all 26 whole reactions that were checked against tabulated enthalpies (of metal halides, carbonyls and RuO₄), all four methods put the way from the gaseous precursor to the film too far uphill, by a mean 1.6 to 1.9 eV a molecule (47% to 57% of the mean size). Their spread doesn't show this error, and how it's shared among the steps is unknown.", "A random 162 steps were searched again on PET-MAD alone, about three times as hard and from another seed. In rev-vdW-DF2 its top was over 0.1 eV lower (about 14% of a typical barrier) in 24, and that much higher in 11. Only 10 of the lower ones were converged saddles that lead to the products, and those were at most 0.5 eV lower.", "As a test of the program alone, VASP made r²SCAN+rVV10 single points on the same structures for 1099 steps of smaller fragments without spin. Its barriers differed from our DFT code's by a mean 0.004 eV (0.6% of their mean size), and by at most 0.03."], "outcome": "The top is a saddle that was converged on DFT's forces, with a negative curvature along its mode. DFT relaxations from its two sides gave the structures before and after it. Those could stop at 0.05 eV/Å, so either may be a shelf and no true minimum.", "top_above_the_reactants_eV": {"r²SCAN+rVV10": 1.52, "optB88-vdW": 1.42, "RPBE": 1.35}, "reaction_energy_eV": {"rev-vdW-DF2": -1.03, "r²SCAN+rVV10": -1.16, "optB88-vdW": -1.08, "RPBE": -1.28, "range": "0.25 eV, 22% of their mean size (0.13 eV without RPBE)", "signs": "agree"}, "rates": {"about": "By transition-state theory, at kT/h over the highest in free energy of the top and the two sides, with no tunnelling, diffusion or count of equivalent paths. Where two fragments meet, a constant is per site, and is to be multiplied by both coverages. The adsorbate's atoms vibrate harmonically on a rigid slab, with imaginary modes and those under 50 cm⁻¹ raised to that, which understates the entropy of what is loosely bound.", "°C": [200, 300, 400], "forward": {"rev-vdW-DF2_zero_point_change_to_the_top_eV": -0.03, "rev-vdW-DF2_prefactor_over_the_top_at_300_°C_per_s": "4.5e+13", "log10_rate_constant_per_s": {"rev-vdW-DF2": [-1.0, 1.7, 3.5], "r²SCAN+rVV10": [-2.2, 0.6, 2.6], "optB88-vdW": [-1.2, 3.3], "RPBE": [-0.5, 2.1, 3.9], "range_without_RPBE": [1.2, 1.1, 0.9]}}, "backward": {"rev-vdW-DF2_zero_point_change_to_the_top_eV": -0.23, "rev-vdW-DF2_prefactor_over_the_top_at_300_°C_per_s": "3.3e+13", "log10_rate_constant_per_s": {"rev-vdW-DF2": [-10.0, -5.8, -2.8], "r²SCAN+rVV10": [-12.6, -7.9, -4.6], "optB88-vdW": [-10.8, -6.5, -3.4], "RPBE": [-12.2, -7.6, -4.4], "range": [2.6, 2.1, 1.8], "range_without_RPBE": [2.6, 2.1, 1.8]}}}, "in_rev-vdW-DF2": {"apart": {"MoCp2(NH)*": "Mo to 2 Mo and 1 N; C to 1 Mo (×2); C to 2 Mo (×2); H to 1 Mo (×2); N to 1 Mo", "H*": "H to 4 Mo", "MoCp(NH)*": "Mo to 4 Mo and 1 N; N to 2 Mo", "CpH*": "C to 2 Mo (×2); H to 1 Mo (×2); C to 1 Mo (×2)"}, "along_the_path": {"before": {"eV_against_the_top_on_the_structures_mesh": -1.16, "parting_Mo1–C2_Å": 2.56, "forming_C6–H24_Å": 3.36, "bonded": "Mo to 4 Mo; C to 1 Mo (×2); C to 2 Mo (×2); H to 1 Mo; N to 1 Mo; H to 4 Mo"}, "top": {"eV_against_the_top_on_the_structures_mesh": 0.0, "parting_Mo1–C2_Å": 2.55, "forming_C6–H24_Å": 1.45, "bonded": "Mo to 4 Mo; C to 1 Mo (×2); C to 2 Mo (×2); H to 1 Mo (×3); N to 1 Mo"}, "after": {"eV_against_the_top_on_the_structures_mesh": -0.59, "parting_Mo1–C2_Å": 3.59, "forming_C6–H24_Å": 1.15, "bonded": "Mo to 4 Mo; C to 1 Mo (×2); C to 2 Mo (×2); H to 1 Mo (×3); N to 1 Mo"}}, "at_the_top": {"bonds_to_the_slab_Å": {"Mo1–Mo(s)": [2.92, 2.93, 2.95, 2.98], "C2–Mo(s)": [2.45], "C6–Mo(s)": [2.47], "C8–Mo(s)": [2.33, 2.35], "H9–Mo(s)": [2.12], "C10–Mo(s)": [2.3, 2.41], "H11–Mo(s)": [2.17], "N22–Mo(s)": [1.98], "H24–Mo(s)": [1.8]}, "own_bonds_Å": {"Mo1–C2": 2.55, "C2–C4": 1.43, "C4–C6": 1.44, "C6–C8": 1.5, "C8–H9": 1.14, "C2–C10": 1.49, "C8–C10": 1.49, "Mo1–C12": 2.31, "Mo1–C14": 2.33, "C12–C14": 1.43, "Mo1–C16": 2.33, "C14–C16": 1.42, "Mo1–C18": 2.34, "C16–C18": 1.44, "Mo1–C20": 2.35, "C12–C20": 1.45, "C18–C20": 1.42, "Mo1–N22": 1.93}, "bader_charge_e": -1.24, "bader_charges_e": {"Mo1": 1.01, "C2": -0.26, "C4": -0.04, "C6": -0.07, "C8": -0.29, "C10": -0.28, "C12": -0.21, "C14": -0.1, "C16": -0.13, "C18": -0.13, "C20": -0.14, "N22": -1.11}, "work_function_eV": {"clean": 4.16, "with_it": 3.49}, "d_band_centre_of_the_bonded_atoms_when_clean_eV": -0.3, "largest_move_of_a_slab_atom_Å": 0.19, "wavenumbers_cm-1": "787i 63 71 99 104 117 134 141 178 203 235 279 299 308 316 325 343 485 497 520 534 557 565 572 629 713 723 747 768 772 784 800 810 825 841 857 884 888 901 911 964 986 991 1002 1031 1035 1042 1049 1090 1113 1138 1192 1222 1228 1293 1319 1345 1354 1390 1405 1632 2503 2617 2824 2967 3005 3128 3132 3140 3144 3164 3381", "structure_Å": "Mo1 0.00 0.00 1.86; C2 0.14 -2.52 2.26; H3 -0.54 -1.91 2.89; C4 1.38 -2.98 2.79; H5 2.02 -2.43 3.47; C6 1.74 -4.27 2.25; H7 2.28 -4.99 2.88; C8 0.55 -4.74 1.46; H9 0.21 -5.77 1.82; C10 -0.45 -3.64 1.48; H11 -1.51 -3.88 1.78; C12 0.64 2.11 2.52; H13 0.68 3.08 2.00; C14 -0.42 1.70 3.39; H15 -1.40 2.16 3.44; C16 0.01 0.56 4.12; H17 -0.57 0.01 4.86; C18 1.37 0.28 3.74; H19 1.99 -0.51 4.14; C20 1.77 1.24 2.77; H21 2.77 1.35 2.35; N22 -1.93 0.02 1.72; H23 -2.62 0.35 2.41; H24 2.93 -4.17 1.43; Mo(s) 2.09 0.03 -0.26; Mo(s) -2.05 0.04 -0.26; Mo(s) 0.09 -2.12 -0.16; Mo(s) 0.08 2.06 -0.21; Mo(s) 2.15 -4.25 -0.19; Mo(s) 0.09 -6.24 -0.25; Mo(s) -1.96 -4.17 -0.33"}}, "notes": ["Whatever has over nine atoms other than H is in a wider cell than the rest. Each energy is taken against its own cell's clean slab."], "doubts": ["Some of these results are doubtful; see the notes after them."], "notes_on_the_results": {"doubts": ["MoCp2(NH)* had the program's warning on its electronic state: density in vacuum.", "MoCp2(NH)* has a ring that lies on the slab, and holds its Mo by only one carbon, so it's well on the way to splitting."]}, "run_times": ["a search for a fragment's poses with the learned potential PET-MAD (185 atoms): 1,710 s on 16 vCPUs (AMD EPYC).", "a search for a step's saddles with the learned potential PET-MAD (186 atoms): 3,613 s on 16 vCPUs (AMD EPYC).", "rev-vdW-DF2 search for a saddle and its ends in our DFT code, with the learned potential PET-MAD choosing the steps (186 atoms): 7,989 s on 16 vCPUs (Intel Xeon).", "rev-vdW-DF2 relaxation of a slab in our DFT code (162 atoms): 446 s on 16 vCPUs (Intel Xeon).", "rev-vdW-DF2 single point on a slab in our DFT code, with a search for lower electronic states, 3 runs (162 to 186 atoms): 73 to 807 s each on 16 vCPUs (AMD EPYC, Intel Xeon).", "r²SCAN+rVV10 single point on a slab in our DFT code, with a search for lower electronic states, 2 runs (162 to 186 atoms): 229 to 415 s each on 16 vCPUs (AMD EPYC).", "optB88-vdW single point on a slab in our DFT code, with a search for lower electronic states, 2 runs (162 to 186 atoms): 88 to 143 s each on 16 vCPUs (AMD EPYC, Intel Xeon).", "RPBE single point on a slab in our DFT code, with a search for lower electronic states, 2 runs (162 to 186 atoms): 68 to 126 s each on 16 vCPUs (AMD EPYC, Intel Xeon).", "searches for saddles and their ends with a learned potential, and not DFT (186 atoms): 27 s on one shared H100.", "rev-vdW-DF2 force constants of an adsorbate by finite differences in our DFT code, 4 runs (186 atoms): 2,140 to 5,243 s each on 16 vCPUs (AMD EPYC, Intel Xeon)."]}